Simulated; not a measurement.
{"formula": "Ca2MgIrO6", "space_group": "P2_1/c", "property": "band gap", "method": {"name": "HSE06, without phonons or spin–orbit coupling", "program": "dft", "known_error": "In our one test on a magnet of a 4d or 5d metal HSE06's gap was about 2 eV wider than the measured one, and in 44 magnetic insulators of 3d metals it missed by 0.7 eV on average."}, "notes": ["Whether the gap is direct is judged in the zone of the magnetic cell, which is twice as large as the crystal's primitive cell and folds its bands.", "HSE06 with spin–orbit coupling isn't set up here for magnets.", "Spin–orbit coupling, which is left out, may change this gap.", "The remaining notes are on the crystal's structure and ground state.", "The ground state's band edges weren't searched for again with spin–orbit coupling, so its gap with that may be too wide. The ground state's two gaps alone don't show whether spin–orbit coupling has inverted the bands.", "The magnetic orders were compared without spin–orbit coupling, which is strong on Ir, and can change which is lowest.", "r²SCAN can choose the wrong magnetic order, or give one to a crystal that really has none."], "caution": "Some of these results are doubtful; see the notes after them.", "structure": {"cell": {"a": 5.384, "b": 5.546, "c": 9.377, "beta": 125.02}, "sites": [["Ca", "4e", 0.2614, 0.0548, 0.7486], ["Mg", "2a", 0, 0, 0], ["Ir", "2d", 0.5, 0, 0.5], ["O", "4e", 0.1688, 0.0263, 0.258], ["O", "4e", 0.2554, 0.6961, 0.0445], ["O", "4e", 0.3565, 0.214, 0.0487]], "relaxed_in": "r²SCAN", "starting_structure": "a calculated one from the Alexandria database"}, "values": {"band_gap_eV": 1.63, "gap_type": "direct", "least_direct_gap_eV": 1.63, "band_gap_with_spin_orbit_eV": null}, "ground_state": {"method": "r²SCAN", "program": "dft", "energy_above_hull_meV_per_atom": 0, "band_gap_eV": 0.47, "band_gap_with_spin_orbit_eV": 0.4, "magnetic_order": "antiferromagnetic"}, "notes_on_the_results": {"notes": ["HSE06 can hold up moments and open a false gap in a compound of a 4d or 5d metal that is really a metal, as many ruthenates and molybdates are."]}, "run_times": {"this_property": ["HSE06 single point with band energies (40 atoms, 16 k-points, bands at 1 k-point, spin-polarised): 54 s on 32 vCPUs (AMD EPYC)."]}}